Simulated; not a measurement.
{"material": "amorphous SiO₂/largely crystalline HfO₂ with an oxide layer of 75% Ti and 25% Nb", "family": "dipole layers between amorphous silica and largely crystalline hafnia", "design": {"dopant": "Ti", "codopant": "Nb", "share": 25}, "added_cations_1e14_per_cm2": {"Nb": 1.81, "Ti": 5.44}, "method": "Learned potentials made this structure. NEP89 quenched the two films, and PET-MAD relaxed them, and then, with every mass set to 25 u, melted the middle of the stack at 5000 K, held it at 3200 K for 4.5 ps, cooled it to 1400 K in 9 ps and then to 100 K, and relaxed it. r²SCAN at 500 eV (PAW, Γ point, dipole correction) then relaxed it for up to 12 steps, towards 0.12 eV/Å. Atoms tagged 0 stayed where the potentials put them, and those tagged 2 moved as one body. The undoped stacks' and crystalline oxides' values were calculated beforehand in the DFT code, with the same PAW files. A threshold shift is the vacuum step of a blank, which is the same stack with a layer of HfO₂, less this stack's.", "check_against_measurements": "This method missed its check: for six elements, differences between mean shifts were 0.32 V off, where 0.25 was allowed and predicting no change gives 0.44. That supports a large change's direction, and not its size. The other quantities are unchecked. No measured shift was compared for Nb. Measured with Ti alone, in other stacks: about +0.25 V for 1 nm of its oxide (Maeng et al., Applied Physics Letters 96, 082905, 2010).", "limits": "There is no silicon channel, gate metal or fixed charge, and the layer was put at the interface by hand. The potentials have no explicit long-range electrostatics. PET-MAD's energies favour large dipoles more than r²SCAN's do, so it probably exaggerates differences between layers. The slab's free faces can set its gap. The melt's height is fixed by an assumed volume for each oxide, which the added thickness mostly repeats.", "note": "This is one small glass. Its step scatters from glass to glass by 0.6 to 1.2 V, depending on the layer, so only the mean of many is a prediction. A state's shares are as the DFT code divides it among the atoms, and another division would give other shares.", "zero_of_the_shifts": "The blank only adds HfO₂ to HfO₂, which should shift nothing, yet its vacuum step lies 0.26 ± 0.05 V from that of the stack with no layer, for an unknown cause. So the zero of these shifts is unsure by about that much, and those from the blank were mostly more negative than the measured ones. This layer's mean shift is negative from the blank and positive from the stack with no layer, so the calculation doesn't show which way it moves a threshold.", "threshold_shift_of_all_cells_V": {"mean": -0.107, "standard_error": 0.066, "cells": 125, "mean_from_the_stack_with_no_layer": 0.155}, "r2SCAN": {"vacuum_step_hafnia_less_silica_eV": -0.208, "slab_gap_eV": 2.626, "highest_filled_state_shares": {"O": 0.95, "Si": 0.0, "Hf": 0.05, "Ti": 0.0, "Nb": 0.0}, "lowest_empty_state_shares": {"O": 0.24, "Si": 0.01, "Hf": 0.01, "Ti": 0.52, "Nb": 0.22}, "threshold_shift_V": -1.385, "largest_force_left_eV_per_angstrom": 0.108, "dopants": {"Nb": {"effective_coordination_number": 4.78, "oxygen_bond_angstrom": 1.93, "share_of_its_oxygens_on_Si": 0.1, "share_of_its_oxygens_on_Hf": 0.6}, "Ti": {"effective_coordination_number": 4.4, "oxygen_bond_angstrom": 1.863, "share_of_its_oxygens_on_Si": 0.38, "share_of_its_oxygens_on_Hf": 0.38}}, "Si_O_Si_bridges": 41, "oxygens_on_one_Si": 13, "O_O_bonds": 0}, "structure_from_the_learned_potentials": {"cell_angstrom": [10.5, 10.5, 29.0], "elements": "O O O Si O Si O Si O O O Si Si O Si O Si O O Si O O O Si Si O O O Si Si O Si O Si O Si O Si O Si O O Si O Si O O O O Si O O O O O O O O O O Si O Si O Si O O O O O Si O O O O O Hf O Hf Hf Hf Hf O O O O Hf O O Hf O O Hf O O Hf O O Hf O O O Hf O O O O Hf O Hf Hf O O O Hf O Hf O Hf O Hf O O Hf O O O O O O O O O O Hf Hf O Hf O Hf O O Hf O O O O O O O Ti Nb O Ti O Ti O O Ti O Ti O O O Ti O Nb O O", "tags": "0001011001011100000101101101110001101010100110110100101011000011010100011111211122112121222222122211211121212212221112121112222121121121221221121111111111111111111111111", "positions_angstrom": [[5.747, 2.725, 7.64], [1.735, 3.892, 5.671], [0.318, 4.396, 7.818], [6.088, 3.265, 9.133], [6.294, 5.914, 7.5], [3.321, 3.443, 10.416], [1.929, 4.032, 9.931], [0.259, 4.372, 6.19], [9.318, 0.576, 5.41], [7.799, 4.319, 11.756], [5.131, 6.697, 5.404], [8.751, 0.46, 11.331], [0.687, 4.958, 9.292], [9.038, 1.116, 16.269], [8.843, 1.992, 6.07], [10.344, 5.91, 5.787], [7.461, 5.685, 8.602], [9.013, 8.357, 6.05], [1.593, 8.544, 7.774], [6.027, 9.371, 11.5], [6.5, 4.325, 5.449], [5.511, 8.837, 10.024], [9.804, 10.281, 12.336], [5.953, 2.95, 6.051], [1.541, 8.019, 9.3], [3.919, 5.455, 17.585], [3.918, 0.04, 8.636], [9.895, 4.934, 10.255], [5.508, 2.867, 14.619], [4.236, 8.925, 9.04], [9.634, 3.344, 5.58], [9.035, 6.769, 6.252], [1.346, 0.962, 8.442], [8.598, 5.538, 11.076], [6.006, 3.033, 13.067], [6.416, 5.857, 5.871], [0.524, 8.735, 10.309], [2.049, 9.017, 6.291], [6.4, 2.402, 10.454], [10.226, 0.905, 8.473], [7.534, 6.317, 10.079], [4.352, 7.884, 7.743], [3.193, 3.701, 6.399], [1.308, 6.427, 9.216], [3.856, 5.285, 15.952], [0.735, 9.336, 5.434], [3.006, 8.344, 9.92], [0.812, 8.041, 13.181], [9.304, 1.963, 7.639], [7.094, 2.879, 11.884], [8.743, 6.346, 7.824], [9.842, 10.011, 7.746], [0.435, 5.169, 17.769], [4.4, 3.028, 5.486], [7.52, 9.92, 11.14], [3.531, 5.275, 6.88], [4.608, 3.962, 9.594], [3.431, 2.476, 11.615], [7.236, 1.981, 5.735], [2.794, 10.474, 6.398], [9.833, 9.723, 6.146], [7.792, 6.409, 5.296], [8.102, 2.414, 16.402], [8.21, 1.758, 12.14], [3.943, 6.858, 6.506], [9.577, 0.901, 9.974], [7.516, 4.09, 8.919], [0.481, 10.384, 17.87], [2.828, 7.73, 5.693], [3.059, 2.506, 7.522], [2.815, 0.906, 7.751], [5.087, 0.182, 11.847], [9.33, 2.859, 20.02], [9.259, 0.367, 19.765], [3.817, 9.751, 14.129], [2.331, 5.504, 19.621], [0.515, 5.646, 23.274], [5.363, 9.349, 16.097], [9.282, 4.113, 18.39], [0.525, 1.408, 19.58], [2.266, 8.31, 22.169], [7.514, 5.646, 23.274], [0.535, 2.643, 14.921], [2.554, 9.086, 16.358], [7.516, 6.898, 21.69], [5.874, 8.045, 20.042], [9.264, 8.309, 22.172], [2.28, 0.334, 19.767], [7.513, 4.174, 21.886], [5.762, 3.059, 22.176], [0.514, 9.425, 21.886], [9.263, 4.498, 23.701], [7.516, 0.394, 23.28], [7.512, 1.648, 21.698], [0.48, 4.978, 13.502], [0.515, 0.393, 23.28], [5.769, 9.747, 23.701], [2.264, 4.496, 23.703], [2.351, 4.001, 18.196], [2.169, 2.854, 20.012], [7.517, 9.427, 21.882], [5.878, 5.515, 19.618], [7.487, 6.628, 19.551], [0.485, 10.087, 15.044], [5.759, 1.69, 23.652], [0.906, 7.863, 17.907], [2.263, 6.938, 23.641], [0.589, 6.634, 19.542], [5.764, 6.941, 23.643], [4.013, 5.646, 23.272], [0.364, 4.596, 15.499], [4.011, 4.173, 21.883], [9.262, 9.745, 23.704], [9.266, 1.688, 23.652], [2.405, 9.287, 18.484], [7.384, 8.001, 17.965], [5.72, 9.314, 18.339], [2.262, 1.686, 23.654], [9.087, 9.436, 18.312], [5.762, 4.5, 23.698], [4.063, 1.569, 19.545], [9.174, 6.065, 15.075], [7.407, 0.005, 18.085], [2.262, 3.056, 22.178], [0.514, 6.898, 21.688], [4.015, 6.899, 21.688], [2.267, 9.744, 23.699], [9.322, 5.554, 19.839], [9.267, 6.939, 23.646], [0.566, 2.605, 17.869], [2.126, 8.059, 20.09], [0.514, 1.646, 21.696], [2.403, 1.161, 16.206], [4.423, 1.631, 14.549], [9.262, 3.058, 22.177], [4.193, 6.487, 19.539], [4.011, 1.647, 21.696], [5.767, 8.31, 22.169], [9.329, 8.106, 19.854], [4.017, 0.393, 23.279], [4.019, 9.426, 21.885], [7.974, 5.62, 17.687], [7.363, 1.452, 19.618], [0.514, 4.173, 21.886], [4.076, 6.696, 15.129], [9.368, 8.391, 16.443], [4.072, 0.083, 17.89], [3.842, 2.776, 18.026], [5.854, 8.415, 12.811], [7.705, 2.685, 17.975], [3.736, 0.72, 12.842], [0.524, 1.198, 16.027], [2.382, 4.487, 15.966], [5.204, 8.116, 14.632], [5.778, 2.699, 20.096], [8.073, 6.918, 16.335], [4.052, 8.052, 18.317], [9.071, 6.614, 12.149], [10.232, 6.55, 13.551], [5.672, 0.231, 19.81], [0.81, 9.396, 12.02], [6.796, 2.388, 15.475], [9.091, 3.72, 16.246], [4.905, 4.221, 15.253], [3.832, 0.058, 15.841], [2.193, 0.081, 12.197], [0.815, 8.401, 15.982], [6.694, 7.261, 15.264], [1.007, 6.728, 15.32]]}, "structure_after_r2SCAN": {"cell_angstrom": [10.5, 10.5, 29.0], "elements": "O O O Si O Si O Si O O O Si Si O Si O Si O O Si O O O Si Si O O O Si Si O Si O Si O Si O Si O Si O O Si O Si O O O O Si O O O O O O O O O O Si O Si O Si O O O O O Si O O O O O Hf O Hf Hf Hf Hf O O O O Hf O O Hf O O Hf O O Hf O O Hf O O O Hf O O O O Hf O Hf Hf O O O Hf O Hf O Hf O Hf O O Hf O O O O O O O O O O Hf Hf O Hf O Hf O O Hf O O O O O O O Ti Nb O Ti O Ti O O Ti O Ti O O O Ti O Nb O O", "tags": "0001011001011100000101101101110001101010100110110100101011000011010100011111211122112121222222122211211121212212221112121112222121121121221221121111111111111111111111111", "positions_angstrom": [[5.747, 2.725, 7.64], [1.735, 3.892, 5.671], [0.318, 4.396, 7.818], [6.116, 3.26, 9.111], [6.294, 5.914, 7.5], [3.379, 3.506, 10.39], [2.002, 4.094, 9.878], [0.259, 4.372, 6.19], [9.318, 0.576, 5.41], [7.924, 4.287, 11.694], [5.131, 6.697, 5.404], [8.878, 0.436, 11.304], [0.73, 4.984, 9.268], [9.477, 0.947, 15.761], [8.843, 1.992, 6.07], [10.344, 5.91, 5.787], [7.461, 5.685, 8.602], [9.013, 8.357, 6.05], [1.593, 8.544, 7.774], [6.209, 9.367, 11.27], [6.5, 4.325, 5.449], [5.65, 8.835, 9.823], [9.907, 10.288, 12.345], [5.953, 2.95, 6.051], [1.591, 8.059, 9.33], [4.267, 5.374, 17.198], [3.918, 0.04, 8.636], [9.926, 4.914, 10.189], [5.849, 2.762, 14.399], [4.278, 8.94, 9.001], [9.634, 3.344, 5.58], [9.035, 6.769, 6.252], [1.346, 0.962, 8.442], [8.662, 5.542, 11.024], [6.06, 3.013, 12.815], [6.416, 5.857, 5.871], [0.64, 8.799, 10.384], [2.049, 9.017, 6.291], [6.523, 2.324, 10.335], [10.226, 0.905, 8.473], [7.548, 6.313, 10.076], [4.352, 7.884, 7.743], [3.193, 3.701, 6.399], [1.306, 6.474, 9.228], [4.257, 5.162, 15.589], [0.735, 9.336, 5.434], [3.087, 8.331, 9.91], [1.103, 7.991, 13.13], [9.304, 1.963, 7.639], [7.221, 2.844, 11.735], [8.743, 6.346, 7.824], [9.842, 10.011, 7.746], [0.897, 5.013, 17.316], [4.4, 3.028, 5.486], [7.715, 9.875, 10.959], [3.531, 5.275, 6.88], [4.692, 4.006, 9.597], [3.52, 2.518, 11.554], [7.236, 1.981, 5.735], [2.794, 10.474, 6.398], [9.833, 9.723, 6.146], [7.792, 6.409, 5.296], [8.557, 2.253, 15.932], [8.291, 1.716, 12.096], [3.943, 6.858, 6.506], [9.683, 0.946, 9.983], [7.516, 4.09, 8.919], [0.904, 10.265, 17.399], [2.828, 7.73, 5.693], [3.059, 2.506, 7.522], [2.815, 0.906, 7.751], [5.294, 0.187, 11.592], [9.803, 2.697, 19.541], [9.726, 0.19, 19.306], [4.063, 9.743, 13.757], [2.756, 5.341, 19.215], [0.994, 5.503, 22.791], [5.779, 9.181, 15.641], [9.742, 3.951, 17.93], [0.981, 1.246, 19.111], [2.746, 8.168, 21.686], [7.993, 5.504, 22.791], [1.069, 2.49, 14.443], [2.966, 8.917, 15.91], [7.995, 6.756, 21.207], [6.371, 7.913, 19.558], [9.744, 8.167, 21.689], [2.737, 0.178, 19.274], [7.992, 4.032, 21.403], [6.241, 2.916, 21.693], [0.993, 9.282, 21.403], [9.742, 4.356, 23.218], [7.995, 0.252, 22.797], [7.992, 1.505, 21.215], [0.873, 4.865, 13.048], [0.994, 0.251, 22.797], [6.248, 9.604, 23.218], [2.744, 4.354, 23.22], [2.789, 3.84, 17.79], [2.634, 2.69, 19.537], [7.996, 9.285, 21.4], [6.304, 5.392, 19.14], [7.928, 6.464, 19.095], [1.014, 10.021, 14.509], [6.239, 1.548, 23.169], [1.291, 7.749, 17.438], [2.742, 6.796, 23.158], [1.033, 6.48, 19.064], [6.244, 6.799, 23.161], [4.492, 5.504, 22.789], [0.844, 4.428, 15.076], [4.49, 4.03, 21.401], [9.742, 9.603, 23.221], [9.745, 1.546, 23.169], [2.832, 9.121, 18.015], [7.864, 7.843, 17.476], [6.198, 9.165, 17.885], [2.741, 1.544, 23.172], [9.582, 9.274, 17.848], [6.241, 4.358, 23.215], [4.542, 1.434, 19.073], [9.642, 5.861, 14.726], [7.894, -0.16, 17.612], [2.742, 2.913, 21.696], [0.993, 6.755, 21.206], [4.494, 6.756, 21.205], [2.746, 9.602, 23.216], [9.767, 5.391, 19.367], [9.746, 6.797, 23.163], [1.002, 2.473, 17.408], [2.606, 7.886, 19.599], [0.993, 1.504, 21.214], [2.801, 0.996, 15.929], [4.762, 1.543, 14.361], [9.742, 2.916, 21.694], [4.607, 6.367, 19.091], [4.491, 1.505, 21.214], [6.246, 8.168, 21.686], [9.791, 7.946, 19.383], [4.496, 0.251, 22.796], [4.498, 9.284, 21.402], [8.426, 5.458, 17.212], [7.837, 1.283, 19.149], [0.994, 4.031, 21.404], [4.445, 6.536, 14.721], [9.828, 8.263, 15.9], [4.554, -0.06, 17.443], [4.316, 2.662, 17.568], [6.074, 8.329, 12.499], [8.182, 2.517, 17.503], [3.953, 0.704, 12.631], [0.948, 1.076, 15.579], [2.851, 4.286, 15.522], [5.62, 7.924, 14.294], [6.264, 2.546, 19.604], [8.502, 6.778, 15.92], [4.514, 7.932, 17.86], [9.221, 6.632, 12.038], [10.588, 6.404, 13.227], [6.145, 0.08, 19.339], [0.984, 9.503, 12.096], [7.236, 2.218, 15.026], [9.563, 3.535, 15.765], [5.418, 4.134, 15.087], [4.228, -0.036, 15.502], [2.363, 0.145, 11.94], [1.257, 8.234, 15.43], [7.118, 7.043, 14.813], [1.503, 6.489, 14.97]]}, "run_times": ["melt and quench of 2 cells with the learned potential PET-MAD, 64 runs (169 atoms): 2,472 to 5,498 s each on 4 vCPUs (AMD EPYC, Intel Xeon).", "r²SCAN relaxation, 127 runs (169 atoms): 113 to 826 s each on 16 vCPUs (AMD EPYC, Intel Xeon).", "HSE06 single point, 4 runs (169 atoms): 507 to 950 s each on 16 vCPUs (AMD EPYC, Intel Xeon)."]}